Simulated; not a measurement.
{"material": "amorphous SiO₂/largely crystalline HfO₂ with an oxide layer of Ga, at 3.6×10¹⁴ cations/cm²", "family": "thinner and thicker dipole layers between amorphous silica and largely crystalline hafnia", "design": {"dopant": "Ga", "codopant": null, "share": 50, "cations": 4}, "added_cations_1e14_per_cm2": {"Ga": 3.63}, "method": "Learned potentials made this structure. NEP89 quenched the two films, and PET-MAD relaxed them, and then, with every mass set to 25 u, melted the middle of the stack at 5000 K, held it at 3200 K for 4.5 ps, cooled it to 1400 K in 9 ps and then to 100 K, and relaxed it. r²SCAN at 500 eV (PAW, Γ point, dipole correction) then relaxed it for up to 12 steps, towards 0.12 eV/Å. Atoms tagged 0 stayed where the potentials put them, and those tagged 2 moved as one body. The undoped stacks' and crystalline oxides' values were calculated beforehand in the DFT code, with the same PAW files. A threshold shift is the vacuum step of a blank, which is the same stack with a layer of HfO₂, less this stack's. The blank's layer has as many cations as this one. What HSE06 adds to the blank is taken from a blank with eight. No cell was tested for whether bonds still join the silica to the hafnia.", "check_against_measurements": "At this dose the method failed its check. With La, Al and Y, mean shifts from the blank were 0.165 V off, where predicting no shift gives 0.166, though the three came out in the measured order. From the stack with no layer, which wasn't the check's zero, they were 0.05 V off. The measured values were interpolated or scaled from other doses, and the other elements and quantities are unchecked at this one. No measured shift was compared for Ga.", "limits": "There is no silicon channel, gate metal or fixed charge, and the layer was put at the interface by hand. The potentials have no explicit long-range electrostatics. PET-MAD's energies favour large dipoles more than r²SCAN's do, so it probably exaggerates differences between layers. The slab's free faces can set its gap. The melt's height is fixed by an assumed volume for each oxide, which the added thickness mostly repeats.", "note": "This is one small glass. Its step scatters from glass to glass by 0.6 to 1.2 V, depending on the layer, so only the mean of many is a prediction. A state's shares are as the DFT code divides it among the atoms, and another division would give other shares.", "zero_of_the_shifts": "The blank only adds HfO₂ to HfO₂, which should shift nothing, yet its vacuum step lies 0.21 ± 0.05 V from that of the stack with no layer, for an unknown cause. So the zero of these shifts is unsure by about that much, and those from the blank were mostly more negative than the measured ones.", "threshold_shift_of_all_cells_V": {"mean": 0.1, "standard_error": 0.074, "cells": 126, "mean_from_the_stack_with_no_layer": 0.311}, "r2SCAN": {"vacuum_step_hafnia_less_silica_eV": -2.166, "slab_gap_eV": 3.919, "highest_filled_state_shares": {"O": 0.95, "Si": 0.01, "Hf": 0.02, "Ga": 0.01}, "lowest_empty_state_shares": {"O": 0.39, "Si": 0.0, "Hf": 0.6, "Ga": 0.0}, "threshold_shift_V": 0.738, "largest_force_left_eV_per_angstrom": 0.266, "dopants": {"Ga": {"effective_coordination_number": 4.24, "oxygen_bond_angstrom": 1.871, "share_of_its_oxygens_on_Si": 0.5, "share_of_its_oxygens_on_Hf": 0.5}}, "Si_O_Si_bridges": 43, "oxygens_on_one_Si": 10, "O_O_bonds": 0}, "structure_from_the_learned_potentials": {"cell_angstrom": [10.5, 10.5, 28.0], "elements": "O O O O O Si Si O O O O O O O Si O O Si O O O Si Si Si Si O O Si O O O Si O Si O O O O O O O Si O O O Si O Si O O Si Si O O Si O Si O O Si Si O O O Si O Si O O Si O Si O O O O Hf Hf O Hf Hf O O O O O O O O Hf O O Hf Hf O Hf O Hf Hf O O O Hf O Hf Hf O Hf O Hf O O O O Hf O Hf Hf O Hf O Hf O Hf O O O O O O O O O O O O O O O Hf Hf Hf O O O O O O Ga O O Ga Ga Ga", "tags": "0001000011000001111000010111010011111001001001101011111011010011100111102112122122111112222121222111112112221121221212221112111222121122212121121111111111", "positions_angstrom": [[8.595, 2.858, 5.424], [7.49, 2.323, 7.735], [4.572, 2.184, 8.019], [5.228, 6.433, 12.023], [8.938, 7.068, 8.676], [7.246, 3.088, 6.326], [4.482, 1.883, 6.43], [7.182, 4.684, 6.608], [7.57, 3.472, 12.015], [4.718, 0.145, 9.727], [0.291, 10.341, 8.089], [3.583, 8.041, 5.973], [9.866, 8.601, 6.383], [5.073, 6.066, 6.537], [10.054, 2.414, 6.027], [10.062, 4.411, 11.882], [2.158, 4.049, 11.976], [4.71, 1.742, 9.548], [3.459, 2.328, 10.391], [5.875, 2.416, 5.746], [7.478, 7.368, 6.574], [3.532, 6.531, 6.577], [8.811, 2.454, 8.657], [5.485, 7.822, 11.211], [6.568, 6.095, 7.111], [8.778, 3.711, 9.642], [2.293, 10.011, 10.664], [3.516, 3.763, 11.16], [2.935, 6.519, 8.097], [3.586, 4.888, 9.982], [10.207, 0.818, 5.689], [3.209, 9.513, 6.56], [4.864, 3.707, 12.083], [2.122, 1.37, 14.504], [2.184, 1.058, 12.899], [2.634, 8.915, 13.027], [9.035, 1.152, 9.578], [2.65, 5.409, 5.763], [6.499, 6.269, 8.732], [6.08, 2.322, 10.199], [4.184, 0.282, 6.185], [2.167, 3.931, 6.304], [1.065, 5.501, 9.978], [8.343, 9.506, 8.202], [10.048, 2.59, 7.637], [7.692, 6.794, 9.706], [5.868, 1.394, 12.662], [9.527, 10.202, 9.099], [8.108, 5.817, 10.893], [0.786, 3.398, 5.601], [5.176, 7.053, 13.554], [1.869, 10.088, 12.264], [9.655, 9.23, 10.411], [4.232, 8.21, 10.304], [0.991, 5.137, 11.597], [2.064, 4.099, 7.938], [3.522, 9.549, 9.716], [5.561, 8.644, 12.692], [1.741, 9.798, 5.965], [8.645, 4.313, 11.132], [8.673, 8.107, 7.407], [3.147, 9.31, 8.163], [1.193, 6.471, 12.408], [6.914, 8.016, 10.482], [9.403, 9.303, 12.051], [3.262, 2.797, 5.899], [2.335, 5.307, 9.009], [9.137, 8.015, 13.044], [8.167, 10.314, 12.289], [6.152, 2.75, 11.767], [7.96, 8.836, 15.814], [0.245, 10.005, 6.499], [3.998, 2.898, 22.509], [5.15, 1.14, 16.922], [2.997, 6.088, 17.623], [1.557, 2.897, 22.569], [0.954, 9.966, 17.004], [2.706, 4.647, 22.144], [9.206, 8.146, 20.555], [1.152, 6.626, 17.092], [0.118, 6.396, 21.045], [9.247, 9.902, 22.505], [7.929, 6.442, 18.53], [6.371, 2.961, 15.036], [0.286, 9.956, 12.529], [8.029, 3.237, 18.139], [1.208, 2.55, 15.164], [9.246, 2.901, 22.507], [6.805, 2.899, 22.562], [2.705, 1.147, 22.143], [6.486, 1.149, 20.744], [3.779, 6.838, 14.284], [7.952, 4.648, 22.136], [6.442, 2.789, 16.939], [1.557, 9.895, 22.568], [0.12, 2.898, 21.039], [9.209, 1.155, 20.551], [1.078, 2.767, 17.131], [3.911, 1.297, 18.441], [10.291, 9.918, 18.898], [5.584, 7.966, 16.946], [0.308, 4.709, 17.058], [2.706, 8.146, 22.145], [5.708, 4.824, 17.003], [9.18, 7.518, 14.998], [5.368, 6.399, 21.035], [6.482, 4.649, 20.745], [7.953, 8.148, 22.137], [5.992, 10.424, 14.78], [6.524, 9.899, 16.718], [3.958, 1.149, 20.557], [10.173, 8.22, 16.874], [6.806, 6.399, 22.56], [3.999, 9.901, 22.514], [8.9, 8.186, 18.518], [3.957, 8.153, 20.558], [4.235, 4.703, 18.396], [7.955, 1.149, 22.134], [1.234, 1.148, 20.753], [0.121, 9.896, 21.038], [0.034, 6.527, 18.877], [8.961, 1.169, 18.408], [2.909, 3.222, 17.9], [5.368, 2.898, 21.036], [5.251, 2.888, 18.889], [8.406, 6.004, 16.053], [10.397, 2.848, 18.912], [1.232, 4.649, 20.758], [1.559, 6.396, 22.575], [4.002, 6.399, 22.511], [2.252, 8.464, 17.58], [6.807, 9.9, 22.563], [6.419, 6.754, 14.496], [0.841, 7.043, 15.1], [9.203, 4.655, 20.552], [3.955, 4.653, 20.555], [9.247, 6.398, 22.516], [4.783, 9.88, 18.793], [1.234, 8.143, 20.756], [4.091, 8.003, 18.334], [5.368, 9.9, 21.039], [9.16, 4.861, 18.381], [2.1, 0.859, 17.882], [6.484, 8.15, 20.746], [7.696, 9.763, 18.498], [10.244, 1.15, 16.918], [7.636, 1.123, 16.879], [5.103, 6.428, 19.041], [5.27, 1.655, 14.466], [1.659, 10.472, 15.255], [3.588, 1.88, 14.892], [6.617, 10.161, 13.091], [6.547, 6.363, 16.311], [2.098, 7.326, 13.699]]}, "structure_after_r2SCAN": {"cell_angstrom": [10.5, 10.5, 28.0], "elements": "O O O O O Si Si O O O O O O O Si O O Si O O O Si Si Si Si O O Si O O O Si O Si O O O O O O O Si O O O Si O Si O O Si Si O O Si O Si O O Si Si O O O Si O Si O O Si O Si O O O O Hf Hf O Hf Hf O O O O O O O O Hf O O Hf Hf O Hf O Hf Hf O O O Hf O Hf Hf O Hf O Hf O O O O Hf O Hf Hf O Hf O Hf O Hf O O O O O O O O O O O O O O O Hf Hf Hf O O O O O O Ga O O Ga Ga Ga", "tags": "0001000011000001111000010111010011111001001001101011111011010011100111102112122122111112222121222111112112221121221212221112111222121122212121121111111111", "positions_angstrom": [[8.595, 2.858, 5.424], [7.49, 2.323, 7.735], [4.572, 2.184, 8.019], [5.415, 6.661, 12.21], [8.938, 7.068, 8.676], [7.246, 3.088, 6.326], [4.482, 1.883, 6.43], [7.182, 4.684, 6.608], [7.658, 3.543, 11.986], [4.815, 0.169, 9.689], [0.291, 10.341, 8.089], [3.583, 8.041, 5.973], [9.866, 8.601, 6.383], [5.073, 6.066, 6.537], [10.054, 2.414, 6.027], [10.134, 4.494, 11.872], [2.238, 4.119, 11.967], [4.778, 1.771, 9.541], [3.547, 2.365, 10.405], [5.875, 2.416, 5.746], [7.478, 7.368, 6.574], [3.532, 6.531, 6.577], [8.811, 2.454, 8.657], [5.554, 7.988, 11.275], [6.568, 6.095, 7.111], [8.827, 3.735, 9.627], [2.365, 10.225, 10.566], [3.578, 3.816, 11.132], [2.935, 6.519, 8.097], [3.62, 4.92, 9.945], [10.207, 0.818, 5.689], [3.209, 9.513, 6.56], [4.95, 3.86, 12.012], [2.374, 1.72, 14.364], [2.419, 1.384, 12.764], [2.518, 9.213, 12.934], [9.022, 1.149, 9.573], [2.65, 5.409, 5.763], [6.499, 6.269, 8.732], [6.144, 2.384, 10.174], [4.184, 0.282, 6.185], [2.167, 3.931, 6.304], [1.107, 5.577, 10.009], [8.343, 9.506, 8.202], [10.048, 2.59, 7.637], [7.685, 6.826, 9.7], [5.935, 1.588, 12.68], [9.527, 10.202, 9.099], [8.147, 5.872, 10.889], [0.786, 3.398, 5.601], [5.398, 7.42, 13.686], [1.928, 10.457, 12.137], [9.736, 9.267, 10.419], [4.244, 8.299, 10.403], [1.073, 5.212, 11.625], [2.064, 4.099, 7.938], [3.577, 9.615, 9.692], [5.648, 8.937, 12.701], [1.741, 9.798, 5.965], [8.727, 4.38, 11.102], [8.673, 8.107, 7.407], [3.147, 9.31, 8.163], [1.313, 6.52, 12.481], [6.94, 8.081, 10.457], [9.543, 9.673, 11.998], [3.262, 2.797, 5.899], [2.335, 5.307, 9.009], [9.469, 8.514, 13.16], [8.192, 10.514, 12.138], [6.222, 2.884, 11.718], [8.245, 9.087, 16.278], [0.245, 10.005, 6.499], [4.395, 3.652, 22.371], [5.548, 1.856, 16.817], [3.379, 6.815, 17.633], [1.954, 3.651, 22.432], [1.295, 10.665, 16.938], [3.103, 5.4, 22.006], [9.603, 8.9, 20.417], [1.573, 7.328, 17.03], [0.514, 7.15, 20.907], [9.644, 10.656, 22.367], [8.238, 7.178, 18.344], [6.525, 3.485, 14.867], [0.326, 10.595, 12.266], [8.447, 3.947, 17.971], [1.725, 3.09, 15.004], [9.643, 3.655, 22.37], [7.202, 3.653, 22.424], [3.102, 1.9, 22.005], [6.883, 1.903, 20.606], [3.947, 7.266, 14.333], [8.349, 5.402, 21.998], [6.837, 3.489, 16.756], [1.953, 10.649, 22.43], [0.516, 3.652, 20.901], [9.606, 1.909, 20.414], [1.513, 3.455, 16.944], [4.289, 2.054, 18.314], [10.657, 10.641, 18.754], [5.827, 8.692, 16.897], [0.789, 5.392, 16.959], [3.102, 8.899, 22.007], [6.17, 5.522, 16.918], [9.592, 8.014, 15.065], [5.764, 7.153, 20.897], [6.878, 5.403, 20.607], [8.35, 8.902, 21.999], [6.468, 10.815, 14.852], [6.812, 10.581, 16.868], [4.355, 1.903, 20.42], [10.607, 8.914, 16.737], [7.202, 7.153, 22.423], [4.396, 10.655, 22.377], [9.245, 8.939, 18.332], [4.354, 8.906, 20.42], [4.684, 5.424, 18.265], [8.352, 1.903, 21.997], [1.631, 1.902, 20.616], [0.518, 10.65, 20.9], [0.365, 7.261, 18.729], [9.348, 1.959, 18.286], [3.359, 3.928, 17.723], [5.765, 3.652, 20.898], [5.675, 3.604, 18.755], [8.893, 6.436, 16.076], [10.818, 3.592, 18.779], [1.629, 5.403, 20.62], [1.955, 7.15, 22.438], [4.398, 7.153, 22.374], [2.62, 9.182, 17.457], [7.203, 10.653, 22.425], [6.671, 7.321, 14.632], [1.104, 7.47, 15.058], [9.6, 5.408, 20.415], [4.351, 5.406, 20.417], [9.644, 7.152, 22.378], [5.228, 10.62, 18.631], [1.631, 8.897, 20.618], [4.411, 8.704, 18.262], [5.764, 10.653, 20.901], [9.556, 5.588, 18.143], [2.518, 1.569, 17.683], [6.88, 8.904, 20.608], [8.078, 10.554, 18.52], [10.63, 1.906, 16.81], [8.014, 1.795, 16.763], [5.517, 7.153, 18.917], [5.576, 1.992, 14.526], [1.612, 10.941, 15.056], [3.873, 1.767, 14.889], [6.731, 10.423, 13.09], [7.07, 7.176, 16.485], [2.285, 7.567, 13.572]]}, "run_times": ["melt and quench of 2 cells with the learned potential PET-MAD, 64 runs (154 atoms): 1,950 to 4,652 s each on 4 vCPUs (AMD EPYC, Intel Xeon).", "r²SCAN relaxation, 128 runs (154 atoms): 86 to 663 s each on 16 vCPUs (AMD EPYC, Intel Xeon).", "HSE06 single point, 4 runs (154 atoms): 330 to 685 s each on 16 vCPUs (AMD EPYC, Intel Xeon)."]}